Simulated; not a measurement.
{"formula": "La3Mg2Ge4", "space_group": "C2/m", "property": "orbital make-up of the electronic states", "method": {"name": "r²SCAN, with Löwdin's projections of the states", "program": "our DFT code", "known_error": "In our tests on 61 crystals, our DFT code and VASP agreed within 0.05 eV on a centre and 1 point on a share nine times in ten, but another choice of orbitals often changes a share by 10 to 60% of itself, and typically moves a centre by 0.1 eV, or by 0.3 for an early metal's d and 0.7 for a metal's p."}, "notes": ["Our DFT code projects the states on free atoms' orbitals, made orthogonal by Löwdin's method, and our own script averages over energy, so counts and shares are approximate.", "A shell's centre is the mean energy of the middle 80% of its filled states, over all its element's atoms, and its marks are the means around their 10% and 90% points. Its count includes its share of the bonds, so a formally empty shell has one too.", "Energies are from the Fermi level, and states are counted down to −12 eV, or −17 for La 5d, Ge 4s and Ge 4p. A shell may have gaps between its marks, so its centre is a mean and needn't be a level. Weight in a distant band can pull a mark far out, and the centre too.", "Densities of states are of both spins, and are converged to about 5%, except beside narrow peaks and in dips. Those at the Fermi level are averaged over about 0.1 eV, so beside a steep edge they take in its tail.", "The rest of the states lies in shells that aren't named, such as most elements' outer s, or in no orbital, as between the atoms. Most metals' empty p shells aren't projected on, so their neighbours' counts and shares take in part of that weight.", "The d shell of La is wide enough to take in part of the neighbours' states, so its weight in the filled states and at the Fermi level can be too high.", "The f shell of La is empty in the free atom, so its count is mixed in from other states, and its weight in the filled states and at the Fermi level depends much on the projection."], "values": {"filled_shells": {"La 5d": {"electrons_per_atom": 2.2, "centre_eV": -2.31, "lower_mark_eV": -7.2, "upper_mark_eV": -0.5}, "La 4f": {"electrons_per_atom": 0.2, "centre_eV": -1.66, "lower_mark_eV": -4.7, "upper_mark_eV": -0.5}, "Ge 4s": {"electrons_per_atom": 1.4, "centre_eV": -8.5, "lower_mark_eV": -10.1, "upper_mark_eV": -5.4}, "Ge 4p": {"electrons_per_atom": 3.2, "centre_eV": -2.37, "lower_mark_eV": -4.6, "upper_mark_eV": -1.0}}, "states_at_the_fermi_level_per_eV_per_atom": 0.28, "mean_states_per_eV_per_atom_in_ranges_from_the_fermi_level": {"−1.5 to 0 eV": 0.47, "−0.3 to 0 eV": 0.27, "0 to 0.3 eV": 0.34, "0 to 1.5 eV": 0.7}, "shares_at_the_fermi_level_percent": {"La 5d": 67, "Ge 4p": 19, "La 4f": 5, "Ge 4s": 2, "the rest": 7}, "states_at_the_fermi_level_per_eV_per_atom_of_its_element": {"La 5d": 0.55, "La 4f": 0.043, "Ge 4s": 0.014, "Ge 4p": 0.12}}, "structure": {"cell": {"a": 12.251, "b": 4.346, "c": 8.989, "beta": 112.48}, "sites": [["La", "2a", 0, 0, 0], ["La", "4i", 0.3888, 0, 0.3126], ["Mg", "4i", 0.3066, 0, 0.6497], ["Ge", "4i", 0.0891, 0, 0.3874], ["Ge", "4i", 0.28, 0, 0.9431]], "relaxed_in": "r²SCAN", "starting_structure": "a calculated one from the Alexandria database"}, "ground_state": {"method": "r²SCAN", "program": "our DFT code", "energy_above_hull_meV_per_atom": 38, "magnetic_order": "none"}, "notes_on_the_results": {"notes": ["Within 1.5 eV of the Fermi level the density of states, per eV and atom and averaged over about 0.1 eV, is highest (1.61) at the upper end of that range. Within 1.5 eV of the Fermi level it is lowest (0.16) at −0.40 eV."]}, "run_times": {"this_property": ["Our DFT code, r²SCAN single point with density of states (9 atoms, 405 k-points, 2,048-point k-mesh for the density of states): 54 s on 16 vCPUs (AMD EPYC)."]}}